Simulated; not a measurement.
{"formula": "AgGaGeSe4", "space_group": "I-4", "property": "lattice thermal conductivity", "of": {"temperature_K": 600}, "method": {"name": "the phonons' Boltzmann equation with three-phonon, four-phonon and isotope scattering, and wave-like tunnelling between branches, on forces from r²SCAN+rVV10", "program": "The DFT code, phono3py 4.13 and FourPhonon 1.3, with our own scripts for the force constants", "known_error": "In our test of r²SCAN near 300 K on 7 crystals with such strongly damped phonons, it was typically a factor of 1.4 from the measured value, and mostly too low."}, "notes": ["The crystal is taken as perfectly ordered, and any mixing of its elements on one kind of site, as in a solid solution, would usually lower the conductivity, and greatly if their masses differ widely.", "The conductivity is a mean over directions, for the perfect lattice as it is at 0 K, whether or not that survives to this temperature.", "The force constants were fitted to the forces in 206 randomly displaced supercells, with Born charges found by perturbation theory with r²SCAN.", "The strongest bonds set the cubic forces' share, which says little of a loosely held atom.", "The carriers' medians are weighted by the heat that each mode carries, and that of the free path needn't be the product of the other two. These medians follow whichever modes still carry the heat, so more scattering can raise them.", "Branches are counted from the lowest at each wavevector.", "The phonons' mesh has 1,694 wavevectors, and a listed mode's share of the heat is that of all its equivalent wavevectors together. The modes nearest Γ also stand for the longer waves that the mesh misses, so their shares, and those of the lowest frequencies, depend on the mesh. The four-phonon rates are sampled at random, so the lifetime and share of a mode that is scattered mostly that way can be far off.", "Tunnelling between branches is in the conductivity, and is left out of the shares of the heat and of the medians.", "Wavevectors q are in the reciprocal axes of the conventional cell.", "The remaining notes are on the crystal's structure and ground state.", "r²SCAN+rVV10 puts Cu's and Ag's filled d levels too high, so such a compound's gap is typically 0.6 to 1.1 eV too narrow, and can close."], "caution": "Some of these results are doubtful; see the notes after them.", "values": {"conductivity_W_per_m_K": 0.98, "conductivity_by_axis_W_per_m_K": {"a": 0.95, "b": 0.95, "c": 1.0}, "isotopically_pure_conductivity_W_per_m_K": 0.98, "conductivity_in_100_nm_grains_W_per_m_K": 0.74, "conductivity_by_axis_within_one_100_nm_grain_W_per_m_K": {"a": 0.71, "b": 0.71, "c": 0.8}, "frequency_below_which_heat_is_carried_in_100_nm_grains_cm-1": {"50%": 30, "90%": 75}, "percent_of_heat_by_the_lowest_three_branches_in_100_nm_grains": 78, "lattice_thermal_diffusivity_mm2_per_s": 0.61, "isochoric_heat_capacity_MJ_per_m3_K": 1.61, "heat_carriers": {"median_free_path_nm": 24, "median_speed_km_per_s": 1.6, "median_lifetime_ps": 12, "percent_of_heat_capacity_that_carries_half_the_heat": 0.6}, "frequency_below_which_heat_is_carried_cm-1": {"50%": 25, "90%": 68}, "percent_of_heat_by_frequency_cm-1": {"0 to 10": 10, "10 to 20": 27, "20 to 30": 23, "30 to 40": 20, "40 to 50": 5, "50 to 60": 3, "60 to 70": 4, "70 to 80": 4, "80 to 90": 1, "over 90": 4}, "percent_of_heat_by_branch": {"1": 39, "2": 24, "3": 20, "4": 4, "5": 3, "6": 4, "7 to 21": 5}, "modes_that_carry_the_most_heat": [{"branch": 1, "at": "q = (1/11, 0, 0)", "equivalent_wavevectors": 4, "frequency_cm-1": 9, "speed_km_per_s": 1.8, "lifetime_ps": 120, "percent_of_heat": 4.4}, {"branch": 3, "at": "q = (1/11, 0, 0)", "equivalent_wavevectors": 4, "frequency_cm-1": 16, "speed_km_per_s": 3.1, "lifetime_ps": 35, "percent_of_heat": 4.2}, {"branch": 3, "at": "q = (0, 0, 1/7)", "equivalent_wavevectors": 2, "frequency_cm-1": 15, "speed_km_per_s": 3.1, "lifetime_ps": 61, "percent_of_heat": 3.2}, {"branch": 1, "at": "q = (1/11, 0, 1/7)", "equivalent_wavevectors": 8, "frequency_cm-1": 9, "speed_km_per_s": 1.4, "lifetime_ps": 82, "percent_of_heat": 3.0}, {"branch": 1, "at": "q = (1/11, 1/11, 1/7)", "equivalent_wavevectors": 8, "frequency_cm-1": 12, "speed_km_per_s": 1.8, "lifetime_ps": 49, "percent_of_heat": 2.8}, {"branch": 2, "at": "q = (1/11, 0, 1/7)", "equivalent_wavevectors": 8, "frequency_cm-1": 15, "speed_km_per_s": 2.0, "lifetime_ps": 34, "percent_of_heat": 2.8}, {"branch": 3, "at": "q = (1/11, 0, 1/7)", "equivalent_wavevectors": 8, "frequency_cm-1": 24, "speed_km_per_s": 3.3, "lifetime_ps": 12, "percent_of_heat": 2.6}, {"branch": 2, "at": "q = (1/11, 0, 0)", "equivalent_wavevectors": 4, "frequency_cm-1": 11, "speed_km_per_s": 2.1, "lifetime_ps": 45, "percent_of_heat": 2.4}], "heat_capacity_weighted_anharmonic_linewidth_percent_of_frequency": 5.0, "that_linewidth_without_four_phonon_scattering_percent": 3.3, "cubic_forces_at_classical_thermal_displacements_percent_of_harmonic": 27, "four_phonon_percent_of_heat_carrying_phonons_scattering": 27, "tunnelling_percent_of_conductivity": 12}, "structure": {"cell": {"a": 5.887, "c": 10.25}, "sites": [["Ag", "2a", 0, 0, 0], ["Ga", "2b", 0, 0, 0.5], ["Ge", "2c", 0, 0.5, 0.25], ["Se", "8g", 0.2343, 0.2349, 0.3615]], "relaxed_in": "r²SCAN+rVV10", "starting_structure": "a calculated one from the Alexandria database"}, "ground_state": {"method": "r²SCAN+rVV10", "program": "dft", "energy_above_hull_meV_per_atom": 8, "magnetic_order": "none"}, "notes_on_the_results": {"notes": ["The conductivity would be 36% higher without four-phonon scattering, and 1% lower in the relaxation-time approximation.", "Our own correction for the longest sound waves, which phono3py's mesh samples poorly, gives 12% of the conductivity.", "The grains' walls are taken to scatter every phonon. The conductivity in grains includes 0.12 W/(m K) of tunnelling, which was calculated again with the walls' scattering added to the modes' widths. The values by axis within one grain include tunnelling.", "Tunnelling isn't calculated again for the mean values without four-phonon scattering and with one isotope of each element, but is held at 0.12 W/(m K).", "By the fitted force constants, the lowest optical mode at Γ is 48 cm⁻¹, with 47% of its kinetic energy on Se and 44% on Ag; and the lowest mode of the waves that double the cell, at q = (1/2, 0, 1/2), is 33 cm⁻¹, with 49% of its kinetic energy on Se, 29% on Ag, 11% on Ge and 11% on Ga. Under 40 cm⁻¹ the fit can be off by tens of cm⁻¹, and can hide a weak instability. A mode can be low because its atoms are heavy, so these shares needn't show which atom is held most loosely.", "At 600 K its phonons are strongly damped. Heat then also shifts their frequencies, which is left out, and can change the value by a third or more.", "A separate calculation of its harmonic spectrum, by frozen waves, found no imaginary mode at its own wavevectors.", "The remaining notes are on the crystal's structure and ground state.", "The crystal lies 8 meV per atom above another structure of this formula, one from our own calculations in space group I-4 too but with its atoms arranged differently."]}, "run_times": {"this_property": ["Drawing of randomly displaced supercells: 2 s on 4 vCPUs (Intel Xeon).", "r²SCAN+rVV10 single point, 136 runs: from 5 s (35 atoms, 6 k-points) to 18 s (35 atoms, 16 k-points) on 16 vCPUs (AMD EPYC), summing to 24 min.", "r²SCAN+rVV10 single point, 74 runs: from 17 s (21 atoms, 9 k-points) to 30 s (28 atoms, 9 k-points) on 4 vCPUs (AMD EPYC), summing to 28 min.", "r²SCAN DFPT permittivity and Born charges with their ground state (7 atoms, 5×5×5 k-mesh, further k-points of its own for the field's response): 17 s on 16 vCPUs (AMD EPYC).", "phono3py and FourPhonon, phonon Boltzmann transport with three-phonon scattering and randomly sampled four-phonon processes, after a fit of force constants to given forces (7 atoms, 1,694 three-phonon q-points): 5.1 min on 16 vCPUs (AMD EPYC).", "Together these used 9.8 vCPU-hours."]}}